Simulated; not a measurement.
{"formula": "KTm2Cu3Se5", "space_group": "Cmcm", "property": "orbital make-up of the electronic states", "method": {"name": "r²SCAN, with Löwdin's projections of the states", "program": "our DFT code", "known_error": "In our tests on 61 crystals, our DFT code and VASP agreed within 0.05 eV on a centre and 1 point on a share nine times in ten, but another choice of orbitals often changes a share by 10 to 60% of itself, and typically moves a centre by 0.1 eV, or by 0.3 for an early metal's d and 0.7 for a metal's p."}, "notes": ["Our DFT code projects the states on free atoms' orbitals, made orthogonal by Löwdin's method, and our own script averages over energy, so counts and shares are approximate.", "A shell's centre is the mean energy of the middle 80% of its filled states, over all its element's atoms, and its marks are the means around their 10% and 90% points. Its count includes its share of the bonds, so a formally empty shell has one too.", "Energies are from the valence-band top, and states are counted down to −12 eV, or −17 for K 3p, Tm 5d and Se 4p. A shell may have gaps between its marks, so its centre is a mean and needn't be a level. Weight in a distant band can pull a mark far out, and the centre too.", "The shares of the highest filled and the lowest empty state are means over any states that are degenerate with them. Those within 0.3 eV can differ, since a flatter band nearby can outweigh that state.", "The rest of the states lies in shells that aren't named, such as most elements' outer s, or in no orbital, as between the atoms. Most metals' empty p shells aren't projected on, so their neighbours' counts and shares take in part of that weight.", "The d shell of Tm is wide enough to take in part of the neighbours' states, so its weight in the filled states can be too high.", "These states are calculated without spin–orbit coupling, which would split Se 4p.", "The remaining notes are on the crystal's structure and ground state.", "Tm is calculated as trivalent, with its 4f electrons held in the core, so their moment and levels are left out. Its PAW file is pslibrary's, regenerated with an added f projector that was set by agreement with VASP.", "Tm's empty 4f level may really lie below the conduction band, and narrow the gap.", "r²SCAN puts Cu's and Ag's filled d levels too high, so such a compound's gap is typically 0.6 to 1.1 eV too narrow, and can close."], "structure": {"cell": {"a": 4.061, "b": 14.281, "c": 16.764}, "sites": [["K", "4c", 0, 0.0619, 0.25], ["Tm", "8f", 0, 0.1926, 0.5935], ["Cu", "4c", 0, 0.3408, 0.25], ["Cu", "8f", 0, 0.4168, 0.5288], ["Se", "4c", 0, 0.7497, 0.25], ["Se", "8f", 0, 0.166, 0.0711], ["Se", "8f", 0, 0.4397, 0.1193]], "relaxed_in": "r²SCAN", "starting_structure": "a calculated one from the Materials Project"}, "values": {"filled_shells": {"K 3p": {"electrons_per_atom": 6.0, "centre_eV": -14.31, "lower_mark_eV": -14.4, "upper_mark_eV": -13.9}, "Tm 5d": {"electrons_per_atom": 2.0, "centre_eV": null, "lower_mark_eV": null, "upper_mark_eV": -1.3}, "Cu 3d": {"electrons_per_atom": 9.8, "centre_eV": -2.11, "lower_mark_eV": -3.7, "upper_mark_eV": -1.0}, "Se 4p": {"electrons_per_atom": 4.8, "centre_eV": -3.32, "lower_mark_eV": -5.1, "upper_mark_eV": -1.0}}, "shares_within_0.3_eV_of_the_valence_band_top_percent": {"Se 4p": 54, "Cu 3d": 41, "Tm 5d": 2, "the rest": 2}, "shares_within_0.3_eV_of_the_conduction_band_bottom_percent": {"Tm 5d": 61, "Se 4p": 11, "Cu 3d": 6, "the rest": 22}, "shares_of_the_highest_filled_state_percent": {"Se 4p": 61, "Cu 3d": 37, "Tm 5d": 1, "the rest": 1}, "shares_of_the_lowest_empty_state_percent": {"Tm 5d": 59, "Se 4p": 9, "Cu 3d": 6, "the rest": 25}}, "ground_state": {"method": "r²SCAN", "program": "our DFT code", "energy_above_hull_meV_per_atom": 6, "magnetic_order_without_4f_moments": "none"}, "notes_on_the_results": {"notes": ["Part of Tm 5d lies far down, among the s bands, which pull its lower mark down to −12.3 eV, and can pull its centre too, which comes out at −4.11 eV, so neither is given as a value.", "The highest energy at which K 3p holds most of the states is −14.18 eV, with no empty range between that and the next filled states."]}, "run_times": {"this_property": ["Our DFT code, r²SCAN single point with density of states (22 atoms, 147 k-points, 784-point k-mesh for the density of states): 2.1 min on 16 vCPUs (AMD EPYC)."]}}